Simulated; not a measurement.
{"formula": "CaY4In5", "space_group": "P4/mmm", "property": "orbital make-up of the electronic states", "method": {"name": "r²SCAN, with Löwdin's projections of the states", "program": "our DFT code", "known_error": "In our tests on 61 crystals, our DFT code and VASP agreed within 0.05 eV on a centre and 1 point on a share nine times in ten, but another choice of orbitals often changes a share by 10 to 60% of itself, and typically moves a centre by 0.1 eV, or by 0.3 for an early metal's d and 0.7 for a metal's p."}, "notes": ["Our DFT code projects the states on free atoms' orbitals, made orthogonal by Löwdin's method, and our own script averages over energy, so counts and shares are approximate.", "A shell's centre is the mean energy of the middle 80% of its filled states, over all its element's atoms, and its marks are the means around their 10% and 90% points. Its count includes its share of the bonds, so a formally empty shell has one too.", "Energies are from the Fermi level, and states are counted down to −17 eV. A shell may have gaps between its marks, so its centre is a mean and needn't be a level. Weight in a distant band can pull a mark far out, and the centre too.", "Densities of states are of both spins, and are converged to about 5%, except beside narrow peaks and in dips. Those at the Fermi level are averaged over about 0.1 eV, so beside a steep edge they take in its tail.", "The rest of the states lies in shells that aren't named, such as most elements' outer s, or in no orbital, as between the atoms. Most metals' empty p shells aren't projected on, so their neighbours' counts and shares take in part of that weight.", "The empty d shell of Ca is projected on for the shares, and not for the counts.", "The d shells of Ca and Y are wide enough to take in part of the neighbours' states, so their weight in the filled states and at the Fermi level can be too high.", "These states are calculated without spin–orbit coupling, which would split In 5p."], "caution": "The crystal's structure or ground state is in some doubt; see the notes after the results.", "structure": {"cell": {"a": 3.772, "c": 18.861}, "sites": [["Ca", "1a", 0, 0, 0], ["Y", "2g", 0, 0, 0.2019], ["Y", "2g", 0, 0, 0.401], ["In", "1d", 0.5, 0.5, 0.5], ["In", "2h", 0.5, 0.5, 0.1043], ["In", "2h", 0.5, 0.5, 0.3026]], "relaxed_in": "r²SCAN", "starting_structure": "a calculated one from the Alexandria database"}, "values": {"filled_shells": {"Y 4d": {"electrons_per_atom": 2.1, "centre_eV": -2.09, "lower_mark_eV": -5.7, "upper_mark_eV": -0.3}, "In 5s": {"electrons_per_atom": 1.2, "centre_eV": -5.83, "lower_mark_eV": -7.3, "upper_mark_eV": -3.0}, "In 5p": {"electrons_per_atom": 2.3, "centre_eV": -2.15, "lower_mark_eV": -5.2, "upper_mark_eV": -0.7}}, "states_at_the_fermi_level_per_eV_per_atom": 0.55, "mean_states_per_eV_per_atom_in_ranges_from_the_fermi_level": {"−1.5 to 0 eV": 0.53, "−0.3 to 0 eV": 0.46, "0 to 0.3 eV": 0.61, "0 to 1.5 eV": 0.94}, "shares_at_the_fermi_level_percent": {"Y 4d": 59, "In 5p": 23, "Ca 3d": 8, "In 5s": 5, "the rest": 6}, "states_at_the_fermi_level_per_eV_per_atom_of_its_element": {"Ca 3d": 0.45, "Y 4d": 0.81, "In 5s": 0.053, "In 5p": 0.25}}, "ground_state": {"method": "r²SCAN", "program": "our DFT code", "energy_above_hull_meV_per_atom": 17, "magnetic_order": "none"}, "notes_on_the_results": {"notes": ["Within 1.5 eV of the Fermi level the density of states, per eV and atom and averaged over about 0.1 eV, is highest (1.23) at +0.75 eV. Within 1.5 eV of the Fermi level it is lowest (0.45) at −0.20 eV.", "The remaining notes are on the crystal's structure and ground state.", "Started from a learned potential's guess instead, DFT relaxes the crystal into another form, with space group P4/mmm and 26.63 Å³ per atom, which is 5 meV per atom lower."]}, "run_times": {"this_property": ["Our DFT code, r²SCAN single point with density of states, 2 runs (10 atoms, 300 k-points, 1,156-point k-mesh for the density of states): 23 to 25 s each on 16 vCPUs (AMD EPYC).", "Of these, the runs added for the analysis of the shells (methods run: r²SCAN) used 6.1 vCPU-minutes.", "Of these, the runs added for the analysis of the Fermi level (methods run: r²SCAN) used 6.7 vCPU-minutes.", "A calculation may also rest on runs that weren't added for it."]}}